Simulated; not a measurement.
{"formula": "Sr2Cu3O5", "space_group": "Immm", "property": "vacancy", "of": {"defect": "O vacancy", "charge": 0}, "method": {"name": "r²SCAN supercell, relaxed in a fixed cell", "program": "dft", "known_error": "In 25 pure metals the vacancy's energy was 0.3 eV from the measured one on average and up to 1.1 eV off, and O's in twelve oxides 0.8 eV and up to 1.9; no alloy or metallic compound was checked, and of magnetic compounds only two oxides, whose O vacancies were 0.3 and 0.9 eV too high."}, "notes": ["Only the neutral defect was calculated, though in a crystal with a gap a charged one may cost less.", "An element's sites are numbered in the order in which the structure lists them.", "The remaining notes are on the crystal's structure and ground state.", "A real form can lie above another if it is made at high pressure or temperature. DFT can also misrank two forms, as r²SCAN puts rutile above anatase, and hcp Co above bcc.", "r²SCAN can choose the wrong magnetic order, or give one to a crystal that really has none."], "caution": "The crystal's structure or ground state is in some doubt; see the notes after the results.", "values": {"formation_energy_with_its_atom_put_in_its_element_eV": null, "element_as": null, "change_of_net_moment_muB": null}, "structure": {"cell": {"a": 3.408, "b": 3.902, "c": 18.588}, "sites": [["Sr", "4i", 0, 0, 0.3941], ["Cu", "2a", 0, 0, 0], ["Cu", "4i", 0, 0, 0.2112], ["O", "2d", 0.5, 0, 0.5], ["O", "4i", 0, 0, 0.104], ["O", "4j", 0.5, 0, 0.2823]], "relaxed_in": "r²SCAN", "starting_structure": "a calculated one from the Materials Project"}, "ground_state": {"method": "r²SCAN", "program": "dft", "energy_above_hull_meV_per_atom": 46, "magnetic_order": "antiferromagnetic"}, "notes_on_the_results": {"notes": ["Its energy isn't settled. The crystal itself has a lower form, into which the defect lets it relax. With the atom put back, the supercell of 80 atoms relaxes to 6 meV per atom under the crystal, or 0.47 eV in all. There Cu has moved furthest, by 0.24 Å, and to within 0.1 Å the space group is C2/m. In a supercell of 80 atoms that repeats every 10.4 Å, the calculation gave 2.46 eV for the vacancy on O3, against O₂ molecules. The vacancy is set against the supercell relaxed without it, which lies 0.47 eV under the undistorted crystal. A lone vacancy's energy in this crystal may be very different, so nothing here counts as a value. A learned potential (PET-OMat) gave DFT its first guess.", "The remaining notes are on the crystal's structure and ground state.", "Another structure of this formula, one from the Materials Project in space group Cmmm, lies 38 meV per atom below the crystal.", "Without a U, the gap in r²SCAN of a compound with moments on an open d shell can be several times too narrow."]}, "run_times": {"this_property": ["The learned potential PET-OMat, relaxations of a supercell with a vacancy (79 atoms, 3 defect positions): 41 s on 16 vCPUs (Intel Xeon).", "r²SCAN relaxation in a fixed cell, 6 runs (12 k-points, spin-polarised): from 2.0 min (79 atoms, 6 steps) to 4.7 min (79 atoms, 10 steps) on 16 vCPUs (AMD EPYC), summing to 19 min.", "r²SCAN single point, 9 runs (spin-polarised): from 37 s (20 atoms, 144 k-points) to 4.8 min (79 atoms, 36 k-points) on 16 vCPUs, summing to 21 min.", "r²SCAN single point (20 atoms, 48 k-points, spin-polarised): 25 s on 4 vCPUs (AMD EPYC).", "Together these used 11 vCPU-hours.", "Its runs, timed or not, include those on the perfect crystal, but not any shared ones behind its element's energy."]}}